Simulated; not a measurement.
{"formula": "Cs2Pt3US6", "space_group": "Fmmm", "property": "band gap", "method": {"name": "HSE06, without phonons or spin–orbit coupling", "program": "dft", "known_error": "We have no test on such magnets, and in our tests on four magnetic dioxides of actinides HSE06 missed the measured gap by 0.3 eV on average."}, "notes": ["The least direct gap is taken within one spin.", "HSE06's band edges were sought on its k-mesh, at points where the ground state's bands lie at or near their edges, and where its own levels pointed to a narrower gap. So a place that symmetry doesn't fix is usually taken from those bands, and is only rough.", "Spin–orbit coupling, which is left out, splits a partly filled f shell, and may change this gap markedly.", "Coordinates of k are in the reciprocal axes of the conventional cell.", "The remaining notes are on the crystal's structure and ground state.", "A partly filled 5f shell has several states in r²SCAN, and a calculation can end in one that is up to 0.1 eV per atom above the lowest, with another gap and another ranking of the magnetic orders.", "The ground state's moments on uranium are the spins alone, without the orbital moments that spin–orbit coupling brings. The real moments on uranium, and their order, may be quite different, or they may vanish.", "r²SCAN puts the filled 5f levels of uranium too high and the empty ones too low, so the real gap may be much wider than r²SCAN's.", "r²SCAN+rVV10 can choose the wrong magnetic order, or give one to a crystal that really has none."], "caution": "The crystal's structure or ground state is in some doubt; see the notes after the results.", "structure": {"cell": {"a": 9.792, "b": 14.949, "c": 17.028}, "sites": [["Cs", "8f", 0.25, 0.25, 0.25], ["Cs", "8h", 0, 0.1965, 0], ["Pt", "8g", 0.3287, 0, 0], ["Pt", "16n", 0.1641, 0, 0.1604], ["U", "8i", 0, 0, 0.3327], ["S", "16m", 0, 0.1058, 0.1996], ["S", "32p", 0.1927, 0.1073, 0.4002]], "relaxed_in": "r²SCAN+rVV10", "starting_structure": "a measured one from the Crystallography Open Database"}, "values": {"band_gap_eV": 2.13, "gap_type": "between opposite spins", "valence_top_at": "near k = (0.67, 0, 0)", "conduction_bottom_at": "near k = (0.34, 0, 1)", "least_direct_gap_eV": 2.18, "least_direct_gap_at": "near k = (0.34, 0, 1)", "band_gap_with_spin_orbit_eV": null}, "ground_state": {"method": "r²SCAN+rVV10", "program": "dft", "energy_above_hull_meV_per_atom": 0, "band_gap_eV": 0.37, "band_gap_with_spin_orbit_eV": 0.36, "magnetic_order": "ferromagnetic", "kind_of_order_is_decided_in_this_method": false}, "notes_on_the_results": {"notes": ["The valence top is in the minority spin, and the conduction bottom in the other.", "HSE06 with spin–orbit coupling isn't set up here for magnets. The change that the coupling makes in r²SCAN+rVV10 would leave a gap of 2.11 eV, but what it does to this partly filled shell there needn't hold in HSE06.", "The remaining notes are on the crystal's structure and ground state.", "The magnetic order is undecided, since the lowest states are too close to rank with confidence.", "The gap depends on the order: in r²SCAN+rVV10 and on the same k-points, another state, with opposed spins and no net moment, has a gap that is 0.18 eV wider."]}, "run_times": {"this_property": ["HSE06 single point with band energies, 2 runs (24 atoms, 3×3×3 k-mesh, bands at 5 k-points, spin-polarised): 8.6 to 9.5 min each on 32 vCPUs (AMD EPYC).", "PBEsol+U single point, 2 runs (24 atoms, 4 k-points, spin-polarised): 21 to 40 s each on 4 vCPUs (AMD EPYC).", "PBEsol+U search for the lowest filling of the orbitals (24 atoms, 4 k-points, spin-polarised, light settings): 2.3 min on 4 vCPUs (AMD EPYC).", "Together these used 9.9 vCPU-hours."]}}